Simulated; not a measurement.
{"defect": "a vacancy of P", "passivant": "F", "place": "2.3 Å into the InP from interface 1, the (001) interface of In₀.₅Ga₀.₅As under InP", "stack": "In₀.₅Ga₀.₅As on InP(001)", "series": ["the passivants of one P vacancy (at P114, a vacancy of P) in a stack of In₀.₅Ga₀.₅As on InP(001), by the passivant"], "model": "The clean cell has 192 atoms and is 11.8 × 11.8 Å in the plane. It repeats 19 Å of In₀.₅Ga₀.₅As and 16 Å of InP, with no vacuum. The cell is a coherent (001) superlattice of 19 Å of In₀.₅Ga₀.₅As and 16 Å of InP, with InP's r²SCAN lattice constant in the plane (a = 5.907 Å). The In₀.₅Ga₀.₅As is stretched by 0.3%. An alloy is ordered, so that each site's four neighbours have their sublattice's mean composition, and its band edges differ somewhat from a random one's. Both interfaces have In–As bonds. It was built from the ideal lattices, and r²SCAN relaxed its atoms and its period.", "method": "Plane-wave PAW DFT in our DFT code, with waves that fade out about a cutoff of 510 eV and end at 561, the one k-point (¼, ¼, ¼) and 0.01 eV of Gaussian smearing. The meta-GGA r²SCAN and the screened hybrid HSE06 each relaxed all the atoms, at a fixed lattice. The learned potential PET-MAD, which knows no charge, relaxed 70 starts of the bare defect and 90 with the passivant, and proposed their forms. Rough neutral single points, and then the relaxed states' orbitals, suggested which charges could be stable with the Fermi level between about -0.5 and 1.2 eV on HSE06's scale below. No charge past ±4 was tried, nor past ±2 in a cell that differs from the clean one only by an O atom or an added H. r²SCAN relaxed the likeliest forms, and any that were built by rule, with the charge +3, +2, +1, 0, −1, −2, −3 or −4 when bare and +2, +1, 0, −1, −2, −3 or −4 with the passivant. In each charge that the bare defect or the passivated one held, it also relaxed any new form among the lowest two that another learned potential found from those forms and 32 or more distortions. For the bare and the passivated defect that search had two rounds, whose starts and forms are counted together, repeats included. The second had more and other distortions, and handed up to twice as many forms to r²SCAN. HSE06 relaxed the lowest of them, and further starts. Each charge's lowest state was then solved again with a free spin and a search for lower electronic states. A charge counts only if it stays at the defect, and its periodic images are removed by this study's own solution of Komsa and Pasquarello's model for layered dielectrics. The single points are only of the charges that HSE06 holds. So small a cell can't show a shallow level. A layer's band edges are calculated apart, in the same functional on a k-mesh, and lined up by the potential at its inner atoms. They are the bulk material's, and lack a thin layer's confinement, though a monolayer's are those of the lone sheet. A crystal's have r²SCAN's shift from spin–orbit coupling, which nothing else has, and a glass's lie in the tails of its bands. No energy has vibrations or temperature.", "known_errors": "Against 10 measured activation energies of H₂'s reaction with dangling bonds and of the H's loss, with zero-point terms, HSE06 was 0.35 eV off on average (16% of their size). That missed our marks, but beat predicting no change between like cases. The others' mean misses were: HISS 0.36 eV (17%), r²SCAN 0.39 eV (18%). At the Si and Ge of a channel, its barriers counted from H₂ in the gas were on average 0.33 eV too low (21%), and its energies to free an H atom 0.48 eV too high (18%). Some of the measured barriers count from H₂ dissolved in the oxide, which could move that first error by 0.1 eV (6%) either way. Those are all in Si, SiGe, SiC or SiO₂, and no other material's, passivant's or step's energy was checked. r²SCAN's anharmonic X–H stretches were on average 2.6% from 12 measured ones, some of them on free surfaces. That failed our check, as it did no better between like cases than predicting no change. Against 10 measured levels of dangling bonds at Si and SiC under SiO₂, HSE06 was 0.58 eV off on average (28% of the gap). That failed our check, as it did no better between like cases than predicting no change. On Si its +1/0 levels were on average 0.31 eV too low (28%), and its 0/−1 levels 0.13 eV too high (12%). On SiC those of a C adatom over a second-layer C, which may not be the measured centre, were 2.01 eV too high (62%). Against 46 measured levels of main-group defects in bulk crystals, placed in the middle of such stacks' channels, HSE06 gave a value for 43, and was 0.13 eV off on average (7% of the gap). That missed our marks, but beat predicting no change between like cases. Against 24 measured levels of transition metals placed likewise, HSE06 was 0.18 eV off on average (13% of the gap). That passed our check. Against 7 measured valence offsets of heterojunctions, HSE06 was 0.12 eV off on average (23% of their size). That missed our marks, but beat predicting no change between like cases. HSE06's isotropic hyperfine couplings were a median of 22% from 9 measured ones. That missed our marks, but beat predicting no change between like cases. This stack's HSE06 barrier for holes from In₀.₅Ga₀.₅As into InP, as a mean over its interfaces, is 0.11 eV (33%) over the median of 3 laboratories' measurements. A 4×4 k-mesh moved r²SCAN's formation energies of seven defects by up to 0.03 eV (about 1%) in a stack on Si that is 12 Å wide, and a Si vacancy's by 0.18 eV (about 5%) in one of 11 Å. The search for forms had one round unless the method says two, and it can miss a lower one, above all in a glass. After one round, a harder search put some charge over 0.1 eV lower in r²SCAN in 18 of 70 random defects, by 0.55 eV on average (19% of those formation energies) and up to 1.3. After two, a third round did so in 8 of 50 others, by 0.47 eV on average (23% of those formation energies) and up to 1.0. A state with fewer than two unpaired electrons had our DFT code's light search for lower electronic states, and its standard one lowered none of 180 such states. In 139 defects, VASP's r²SCAN levels on the same structures differed by 0.02 eV on average (0.8% of the first layer's HSE06 gap). In 73 cases drawn at random, a wider search from another seed found a passivated form over 0.1 eV lower in r²SCAN for 21, by up to 3.44 eV (74% of its binding energy). In 69 cases, VASP's r²SCAN binding energy on the same structures differed by 0.03 eV on average (0.5%).", "notes": ["The lone interstitial: In HSE06's charge −1 it makes no bond.", "At a level outside the gap of In₀.₅Ga₀.₅As, one of the two charges would in time give its carrier to those bands. It stays at the defect here, since this thin cell's gap is wider or its own atoms hold it.", "With the passivant: In HSE06 these atoms have left their sites in the clean stack, by up to 1.7 Å: in charge 0, −1 and −2, F193. The energies and levels of such a charge include that rearrangement.", "With the passivant: In charge +1 the atoms ended in different forms in HSE06 and r²SCAN, so part of their difference is one of structure.", "With the passivant: In charge −1 it lies 3.7 Å into the InP from interface 1, the (001) interface of In₀.₅Ga₀.₅As under InP.", "With the passivant: In charge −2 it lies 3.9 Å into the InP from interface 1, the (001) interface of In₀.₅Ga₀.₅As under InP.", "Bare: In a separate study of the same states, a cell of twice the area moved HSE06's level 0/−1 by -0.12 eV (23% of the gap). So the levels aren't converged to better than that."], "conventions": "Edges, levels and orbitals count from each functional's own valence edge of In₀.₅Ga₀.₅As, where that layer comes nearest to the bare defect, though a lone interstitial inside that layer counts from the edge at its own place. A built-in field makes that edge vary with depth, which moves any energy that changes the charge. A binding energy is what it takes to remove the passivant, and a reaction energy is negative where passivation gives energy off. An energy at an edge or at mid-gap has the Fermi level there in In₀.₅Ga₀.₅As, and each defect in its lowest held charge. Atoms keep their numbers in the clean stack, added ones follow those, and z runs across the layers. Each near atom is at its periodic image nearest the defect, so a bond may cross the cell's edge. An IAO charge is an atom's charge in our DFT code's intrinsic atomic orbitals.", "band_edges_eV": {"HSE06": {"In₀.₅Ga₀.₅As": {"valence": 0.0, "conduction": 0.51}, "InP": {"valence": -0.46, "conduction": 0.86}}, "HISS": {"In₀.₅Ga₀.₅As": {"valence": 0.0, "conduction": 0.83}, "InP": {"valence": -0.5, "conduction": 1.2}}, "TASK": {"In₀.₅Ga₀.₅As": {"valence": 0.0, "conduction": 0.82}, "InP": {"valence": -0.47, "conduction": 1.32}}, "r²SCAN": {"In₀.₅Ga₀.₅As": {"valence": 0.0, "conduction": 0.19}, "InP": {"valence": -0.42, "conduction": 0.58}}, "G₀W₀ from HSE06, in the bulk crystal, on HSE06's scale, with no like correction to the defect's levels": {"known_error": "G₀W₀'s edges aren't shown to be better than the hybrids'. It has no vertex terms or vibrations, its gap of Si is 1.41 eV, or 26% over the 1.12 measured at room temperature, and a start from r²SCAN made seven crystals' gaps 6 to 15% narrower.", "In₀.₅Ga₀.₅As": {"valence": -0.54, "conduction": 0.13}, "InP": {"valence": -1.03, "conduction": 0.44}}}, "binding_energy_eV": {"against a free F atom": {"with both in charge +2": {"HSE06": 5.4, "HISS": 5.52, "r²SCAN": 5.61}, "with both in charge +1": {"HSE06": 4.35, "HISS": 4.54, "r²SCAN": 4.63}, "with both in charge 0": {"HSE06": 5.04, "HISS": 5.21, "r²SCAN": 5.28}, "with both in charge −1": {"HSE06": 4.28, "HISS": 4.48, "r²SCAN": 4.59}, "at the valence edge": {"HSE06": 4.92, "HISS": 5.27, "r²SCAN": 4.91}, "at mid-gap": {"HSE06": 4.66, "HISS": 4.86, "r²SCAN": 4.98}, "at the conduction edge": {"HSE06": 4.89, "HISS": 5.14, "r²SCAN": 5.08}}, "against interstitial F, as found at one place 6.4 Å into the InP": {"at the valence edge, where HSE06 gives that the charge −1": {"HSE06": 2.2, "r²SCAN": 1.56}, "at mid-gap, where HSE06 gives that the charge −1": {"HSE06": 1.68, "r²SCAN": 1.54}, "at the conduction edge, where HSE06 gives that the charge −1": {"HSE06": 1.65, "r²SCAN": 1.54}}}, "reaction_energy_at_mid-gap_eV": {"exchanging atoms with F₂ molecules": {"HSE06": -3.89, "HISS": -4.21, "r²SCAN": -4.13}, "from HF, giving off 1/2 H₂": {"HSE06": -0.98, "HISS": -1.17, "r²SCAN": -1.31}}, "effect on the gap of In₀.₅Ga₀.₅As": {"bare, it has the charge +1 across the gap, as a fixed charge or an ionised donor; with the passivant, it has a deep level in the gap": ["HSE06", "r²SCAN"], "bare, it has a deep level in the gap; with the passivant, it has a deep level in the gap": ["HISS", "TASK"]}, "lowest_held_charges_as_the_Fermi_level_rises_through_that_gap": {"bare": {"HSE06": ["+1"], "HISS": ["+1", "−1"], "TASK": ["+1", "−1"], "r²SCAN": ["+1"]}, "passivated": {"HSE06": ["+2", "0"], "HISS": ["+2", "0"], "TASK": ["+2", "0"], "r²SCAN": ["+2", "0"]}}, "charge_transition_levels_eV": {"bare": {"+3/+2, which are never the lowest together in HSE06": {"HSE06": -0.01, "HISS": 0.14, "TASK": -0.23}, "+3/+1": {"HSE06": -0.24, "HISS": -0.05, "TASK": -0.5, "r²SCAN": -0.49}, "+2/+1, which are never the lowest together in HSE06": {"HSE06": -0.48, "HISS": -0.24, "r²SCAN": -0.7}, "+1/0, which are never the lowest together in HSE06": {"HSE06": 0.67, "HISS": 0.89, "TASK": 0.54, "r²SCAN": 0.39}, "+1/−1": {"HSE06": 0.59, "HISS": 0.82, "TASK": 0.46, "r²SCAN": 0.34}}, "passivated": {"+2/+1, which are never the lowest together in HSE06": {"HSE06": 0.57, "HISS": 0.73, "TASK": 0.48, "r²SCAN": 0.28}, "+2/0": {"HSE06": 0.27, "HISS": 0.47, "TASK": 0.19, "r²SCAN": 0.01}, "+1/0, which are never the lowest together in HSE06": {"HSE06": -0.02, "HISS": 0.22, "TASK": -0.1, "r²SCAN": -0.26}, "0/−1, which are never the lowest together in HSE06": {"HSE06": 1.27, "HISS": 1.49, "TASK": 1.28, "r²SCAN": 0.98}, "0/−2": {"HSE06": 1.18, "HISS": 1.42, "TASK": 1.2, "r²SCAN": 0.91}, "−1/−2, which are never the lowest together in HSE06": {"HSE06": 1.1, "HISS": 1.35, "TASK": 1.11, "r²SCAN": 0.83}}}, "agreement_of_the_functionals": {"spread_of_the_binding_energy_at_mid-gap": "0.32 eV, or 7% of HSE06's binding energy", "all_give_the_reaction_with_the_elements_one_sign": true}, "bare_at_mid-gap_in_HSE06": [{"charge": "+1", "net_spin_moment_mu_B": 0, "atoms": [{"atom": "In106", "bonds_angstrom": {"P119": 2.603, "As104": 2.682, "As97": 2.732, "In122": 3.226}, "bond_angles_degrees": [92.9, 100.2, 100.4, 101.8, 102.6, 151.0], "iao_charge": 0.12, "iao_charge_in_the_clean_stack": 0.28}, {"atom": "In122", "bonds_angstrom": {"P136": 2.578, "P120": 2.587, "P130": 2.645, "In106": 3.226}, "bond_angles_degrees": [98.6, 98.8, 100.0, 101.0, 106.1, 147.8], "iao_charge": 0.17, "iao_charge_in_the_clean_stack": 0.31}, {"atom": "In110", "bonds_angstrom": {"P118": 2.503, "As102": 2.566, "As98": 2.567}, "bond_angles_degrees": [116.3, 117.6, 118.6], "iao_charge": 0.38, "iao_charge_in_the_clean_stack": 0.29}, {"atom": "In126", "bonds_angstrom": {"P129": 2.495, "P134": 2.503, "P117": 2.506}, "bond_angles_degrees": [115.1, 116.3, 117.0], "iao_charge": 0.38, "iao_charge_in_the_clean_stack": 0.32}], "distances_across_the_defect_angstrom": {"In106–In122": 3.23, "In106–In126": 4.14, "In122–In126": 4.25, "In106–In110": 4.3, "In122–In110": 4.4, "In110–In126": 4.94}, "new_bonds_angstrom": {"In106–In122": 3.23}, "largest_move_of_a_host_atom_angstrom": {"within 5 Å": 0.52, "beyond": 0.16}, "localised_orbitals": [{"eV": 1.08, "spin": "both", "filling": 0.0, "share_on_the_near_atoms": 0.58, "largest_shares": {"In110": 0.14, "In106": 0.11, "In122": 0.06, "In126": 0.06}}, {"eV": 1.31, "spin": "both", "filling": 0.0, "share_on_the_near_atoms": 0.57, "largest_shares": {"In110": 0.14, "In122": 0.1, "In106": 0.09, "P136": 0.04}}, {"eV": 1.37, "spin": "both", "filling": 0.0, "share_on_the_near_atoms": 0.7, "largest_shares": {"In126": 0.27, "In122": 0.08, "In106": 0.07, "P117": 0.06}}], "included_correction_for_periodic_images_eV": 0.04}], "passivated_in_HSE06": [{"charge": "+2", "net_spin_moment_mu_B": 0, "atoms": [{"atom": "F193", "bonds_angstrom": {"In106": 2.242, "In122": 2.247}, "bond_angles_degrees": [135.1], "iao_charge": -0.56}], "new_bonds_angstrom": {"In106–F193": 2.24, "In122–F193": 2.25}, "largest_move_of_a_host_atom_angstrom": {"within 5 Å": 0.56, "beyond": 0.09}, "included_correction_for_periodic_images_eV": 0.15, "near_atoms_angstrom": {"F193": [-1.96, -0.02, -0.01], "In126": [0.56, -1.83, 1.76], "In110": [0.57, 1.77, -1.84], "P118": [1.78, 2.93, 0.01], "P134": [1.77, -0.02, 2.97], "In122": [-2.82, 1.42, 1.48], "In106": [-2.82, -1.49, -1.47], "P117": [1.79, -3.04, -0.04], "As102": [1.71, -0.15, -3.09], "In124": [3.26, 1.43, 1.47], "In108": [3.26, -1.49, -1.45], "P130": [-1.2, 2.83, 2.86], "As97": [-1.14, -2.79, -3.0], "P129": [-1.24, -3.03, 2.99], "As98": [-1.2, 3.09, -3.14], "In125": [0.25, 4.39, 1.45], "In142": [0.24, 1.42, 4.45]}}, {"charge": "+1", "net_spin_moment_mu_B": 1, "atoms": [{"atom": "F193", "bonds_angstrom": {"In106": 2.204, "In122": 2.229}, "bond_angles_degrees": [140.4], "iao_charge": -0.55}, {"atom": "In126", "bonds_angstrom": {"P134": 2.564, "P117": 2.573, "P129": 2.578}, "bond_angles_degrees": [106.9, 107.4, 109.0], "iao_charge": 0.22, "iao_charge_in_the_clean_stack": 0.32}], "new_bonds_angstrom": {"In106–F193": 2.2, "In122–F193": 2.23}, "largest_move_of_a_host_atom_angstrom": {"within 5 Å": 0.37, "beyond": 0.06}, "hirshfeld_spins": {"In126": 0.38, "P134": 0.07, "P117": 0.06, "In110": 0.06}, "hyperfine_couplings_MHz": [{"atom": "In126", "isotope": "In-115", "isotropic": 2726.8, "principal_values": [2616.7, 2618.9, 2944.6]}, {"atom": "F193", "isotope": "F-19", "isotropic": 559.0, "principal_values": [529.7, 534.5, 612.9]}, {"atom": "P117", "isotope": "P-31", "isotropic": 121.7, "principal_values": [101.8, 104.8, 158.4]}, {"atom": "P134", "isotope": "P-31", "isotropic": 110.4, "principal_values": [87.1, 90.1, 154.0]}], "localised_orbitals": [{"eV": 0.05, "spin": "up", "filling": 1.0, "share_on_the_near_atoms": 0.57, "largest_shares": {"In126": 0.3, "F193": 0.09, "P134": 0.07, "P117": 0.07}}, {"eV": 0.87, "spin": "down", "filling": 0.0, "share_on_the_near_atoms": 0.57, "largest_shares": {"In126": 0.2, "In110": 0.1, "F193": 0.09, "P134": 0.04}}], "included_correction_for_periodic_images_eV": 0.04}, {"charge": "0", "net_spin_moment_mu_B": 0, "atoms": [{"atom": "F193", "bonds_angstrom": {"In126": 2.206, "In110": 2.215}, "bond_angles_degrees": [153.1], "iao_charge": -0.56}], "new_bonds_angstrom": {"In106–In122": 3.07, "In110–F193": 2.21, "In126–F193": 2.21}, "largest_move_of_a_host_atom_angstrom": {"within 5 Å": 0.58, "beyond": 0.19}, "included_correction_for_periodic_images_eV": 0.0}, {"charge": "−1", "net_spin_moment_mu_B": 1, "atoms": [{"atom": "F193", "bonds_angstrom": {"In126": 2.167, "In122": 2.184}, "bond_angles_degrees": [167.5], "iao_charge": -0.56}], "new_bonds_angstrom": {"In106–In110": 3.19, "In122–F193": 2.18, "In126–F193": 2.17}, "largest_move_of_a_host_atom_angstrom": {"within 5 Å": 0.54, "beyond": 0.1}, "hirshfeld_spins": {"In106": 0.17, "In110": 0.17, "P119": 0.05, "In111": 0.05}, "hyperfine_couplings_MHz": [{"atom": "In110", "isotope": "In-115", "isotropic": 3489.9, "principal_values": [3459.1, 3474.3, 3536.4]}, {"atom": "In106", "isotope": "In-115", "isotropic": 3270.8, "principal_values": [3234.4, 3255.1, 3322.8]}, {"atom": "In111", "isotope": "In-115", "isotropic": 648.6, "principal_values": [636.0, 640.4, 669.6]}, {"atom": "In107", "isotope": "In-115", "isotropic": 577.2, "principal_values": [565.3, 569.5, 596.8]}], "localised_orbitals": [{"eV": 1.01, "spin": "up", "filling": 1.0, "share_on_the_near_atoms": 0.47, "largest_shares": {"In110": 0.16, "In106": 0.15, "P119": 0.05, "P118": 0.05}}], "included_correction_for_periodic_images_eV": -0.04}, {"charge": "−2", "net_spin_moment_mu_B": 0, "atoms": [{"atom": "F193", "bonds_angstrom": {"In126": 2.076, "In122": 2.199}, "bond_angles_degrees": [164.7], "iao_charge": -0.57}], "new_bonds_angstrom": {"In106–In122": 2.97, "In110–In122": 3.01, "In122–F193": 2.2, "In126–F193": 2.08}, "largest_move_of_a_host_atom_angstrom": {"within 5 Å": 0.88, "beyond": 0.29}, "localised_orbitals": [{"eV": 0.78, "spin": "both", "filling": 1.0, "share_on_the_near_atoms": 0.58, "largest_shares": {"In110": 0.16, "In106": 0.15, "In122": 0.08, "P118": 0.05}}], "included_correction_for_periodic_images_eV": 0.04}], "higher_forms_with_the_passivant": {"charge +2": {"r²SCAN": [{"eV_higher": 0.04, "net_spin_moment_mu_B": 0, "new_bonds_angstrom": {"In106–F193": 2.26, "In126–F193": 2.25}}]}, "charge 0": {"r²SCAN": [{"eV_higher": 0.04, "net_spin_moment_mu_B": 0, "new_bonds_angstrom": {"In106–F193": 2.21, "In110–In122": 3.08, "In126–F193": 2.2}}, {"eV_higher": 0.15, "net_spin_moment_mu_B": 0, "new_bonds_angstrom": {"In106–In110": 3.1, "In122–F193": 2.21, "In126–F193": 2.2}}]}, "charge −1": {"HSE06": [{"eV_higher": 0.07, "net_spin_moment_mu_B": 1, "new_bonds_angstrom": {"In106–In122": 3.26, "In106–F193": 2.3, "In110–In122": 3.15, "In126–F193": 2.09}}], "r²SCAN": [{"eV_higher": 0.05, "net_spin_moment_mu_B": 1, "new_bonds_angstrom": {"In106–In122": 3.06, "In110–F193": 2.3, "In126–F193": 2.1}}, {"eV_higher": 0.11, "net_spin_moment_mu_B": 1, "new_bonds_angstrom": {"In106–In126": 3.17, "In110–F193": 2.16, "In122–F193": 2.19}}]}, "charge −2": {"HSE06": [{"eV_higher": 0.04, "net_spin_moment_mu_B": 0, "new_bonds_angstrom": {"In106–In122": 2.97, "In110–In122": 2.95, "In126–F193": 2.06}}], "r²SCAN": [{"eV_higher": 0.05, "net_spin_moment_mu_B": 0, "new_bonds_angstrom": {"In106–In122": 2.93, "In106–F193": 2.4, "In110–In122": 3.02, "In126–F193": 2.07}}, {"eV_higher": 0.29, "net_spin_moment_mu_B": 0, "new_bonds_angstrom": {"In106–In122": 2.99, "In110–F193": 2.1, "In122–In126": 2.99, "In122–F193": 2.19}}]}}, "charges_tried_and_not_held_with_the_passivant": {"r²SCAN": {"−3": "an electron lay in the stack's own empty states, wholly or in part", "−4": "an electron lay in the stack's own empty states, wholly or in part"}}, "run_times": ["r²SCAN relaxation in our DFT code, 29 runs (191 to 192 atoms): 85 to 1,109 s each on 16 vCPUs (AMD EPYC, AMD EPYC 9755, Intel Xeon, Intel Xeon 6975P-C).", "search of the defect's forms with the learned potential PET-MAD, 6 runs (191 to 193 atoms): 151 to 294 s each on 16 vCPUs (AMD EPYC).", "r²SCAN single point with a search for lower states in our DFT code, 8 runs (191 to 192 atoms): 127 to 348 s each on 32 vCPUs (AMD EPYC, Intel Xeon).", "r²SCAN rough single points on the proposed forms in our DFT code, 23 runs (191 to 193 atoms): 45 to 654 s each on 16 vCPUs (AMD EPYC, AMD EPYC 9755, Intel Xeon, Intel Xeon 6975P-C).", "r²SCAN relaxation in our DFT code, 25 runs (191 atoms): 145 to 931 s each on 32 vCPUs (AMD EPYC, AMD EPYC 9755, Intel Xeon).", "relaxations with a learned potential, and not DFT, 27 runs (191 to 193 atoms): 3 to 15 s each on one shared H100.", "HSE06 relaxation in our DFT code, 14 runs (191 to 192 atoms): 229 to 1,193 s each on 32 vCPUs (AMD EPYC, Intel Xeon).", "HSE06 single point with a search for lower states in our DFT code (192 atoms): 58 s on one H200.", "HSE06 single point with a search for lower states in our DFT code, 13 runs (191 to 193 atoms): 56 to 75 s each on one H100.", "HISS single point with a search for lower states in our DFT code, 11 runs (191 to 192 atoms): 72 to 106 s each on one H100.", "TASK single point with a search for lower states in our DFT code, 10 runs (191 to 192 atoms): 15 to 38 s each on one H100.", "TASK single point with a search for lower states in our DFT code (192 atoms): 143 s on 32 vCPUs (AMD EPYC).", "r²SCAN relaxation in our DFT code, 53 runs (192 to 193 atoms): 11 to 43 s each on one H100.", "r²SCAN single point with a search for lower states in our DFT code, 8 runs (192 to 193 atoms): 15 to 22 s each on one H100.", "HSE06 relaxation in our DFT code, 12 runs (192 to 193 atoms): 20 to 46 s each on one H100."]}